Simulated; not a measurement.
{"formula": "MgHg2Se2S", "space_group": "Cmc2_1", "property": "vacancy", "of": {"defect": "Se vacancy", "charge": 0}, "method": {"name": "r²SCAN+rVV10 supercell, relaxed in a fixed cell", "program": "dft", "known_error": "In 25 pure metals the vacancy's energy was 0.3 eV from the measured one on average and up to 1.1 eV off, and five vacancies other than O's in compounds with a gap were 0.2 to 1.1 eV too low; no alloy or metallic compound was checked, and of magnetic compounds only two oxides, whose O vacancies were 0.3 and 0.9 eV too high."}, "notes": ["It is in a supercell of 72 atoms that repeats every 12.7 Å.", "In the compound the chemical potential of Se is at most its element's, and wherever it is lower, the vacancy costs less by as much.", "Only the neutral defect was calculated, though in a crystal with a gap a charged one may cost less.", "The values leave out spin–orbit coupling.", "The remaining notes are on the crystal's structure and ground state.", "Without spin–orbit coupling, a narrow gap in r²SCAN+rVV10 of a compound of Sb, Te, Hg or Tl can be too wide as well as too narrow."], "caution": "Some of these results are doubtful; see the notes after them.", "structure": {"cell": {"a": 12.689, "b": 7.304, "c": 6.915}, "sites": [["Mg", "4a", 0, 0.1529, 0], ["Hg", "8b", 0.1619, 0.3232, 0.4789], ["Se", "8b", 0.1591, 0.3288, 0.8652], ["S", "4a", 0, 0.1498, 0.3524]], "relaxed_in": "r²SCAN+rVV10", "starting_structure": "a calculated one from the Alexandria database"}, "values": {"formation_energy_with_its_atom_put_in_its_element_eV": 1.9, "the_same_with_no_atom_moved_eV": 2.95, "element_as": "trigonal Se (space group P3_121)", "change_of_net_moment_muB": 0.0}, "ground_state": {"method": "r²SCAN+rVV10", "program": "dft", "energy_above_hull_meV_per_atom": 85, "magnetic_order": "none"}, "notes_on_the_results": {"notes": ["In the unrelaxed cell, electrons or holes crowd the bands, for which our own rough estimate has taken 0.35 eV off. Without such corrections, relaxing gains 1.40 eV.", "Relaxing moves the nearest atoms: 1 Mg by 0.06 Å inwards; 3 Hg by between 1.66 Å inwards and 0.55 Å outwards. The distances that shorten by 0.4 Å or more, to under 3.6 Å, are 1 Hg–Mg from 4.35 to 2.94 Å and 1 Hg–Hg from 4.32 to 3.39 Å.", "The crystal's gap in r²SCAN+rVV10 is 0.76 eV, and the vacancy leaves no level deep in it, and no free electrons or holes. Its filled levels lie in the valence band or near it, so any electrons that it frees lie that low, which doesn't rule out a deep donor.", "A learned potential (PET-OMat) gave DFT its first guess. It also pushed the atoms around this vacancy to look for other minima, and the lowest that it reached in that way led DFT to the form that counts. Such a search can miss a still lower one. Also relaxed: the same site from its first guess, 0.10 eV higher (its largest move is Hg's 0.81 Å and its shortest new contact is Hg–Hg at 2.92 Å)."]}, "run_times": {"this_property": ["The learned potential PET-OMat, relaxations of a supercell with a vacancy (71 atoms, 1 defect position): 52 s on 16 vCPUs (AMD EPYC).", "r²SCAN+rVV10 relaxation in a fixed cell, 4 runs (8 k-points): from 2.4 min (71 atoms, 7 steps) to 3.4 min (71 atoms, 9 steps) on 16 vCPUs (Intel Xeon), summing to 11 min.", "r²SCAN+rVV10 single point, 9 runs (71 atoms): from 50 s (8 k-points, spin-polarised) to 3.5 min (3×3×3 k-mesh) on 16 vCPUs, summing to 19 min.", "r²SCAN+rVV10 single point, 2 runs (12 atoms): 20 s (48 k-points) and 23 s (162 k-points) on 4 vCPUs (AMD EPYC).", "Together these used 8.3 vCPU-hours.", "Its runs, timed or not, include those on the perfect crystal, but not any shared ones behind its element's energy."]}}